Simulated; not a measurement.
{"material": "amorphous SiO₂/largely crystalline HfO₂ with an oxide layer of 50% Ce and 50% Li", "family": "dipole layers between amorphous silica and largely crystalline hafnia", "design": {"dopant": "Li", "codopant": "Ce", "share": 50}, "added_cations_1e14_per_cm2": {"Ce": 3.63, "Li": 3.63}, "method": "Learned potentials made this structure. NEP89 quenched the two films, and PET-MAD relaxed them, and then, with every mass set to 25 u, melted the middle of the stack at 5000 K, held it at 3200 K for 4.5 ps, cooled it to 1400 K in 9 ps and then to 100 K, and relaxed it. r²SCAN at 500 eV (PAW, Γ point, dipole correction) then relaxed it for up to 12 steps, towards 0.12 eV/Å. Atoms tagged 0 stayed where the potentials put them, and those tagged 2 moved as one body. The undoped stacks' and crystalline oxides' values were calculated beforehand in the DFT code, with the same PAW files. A threshold shift is the vacuum step of a blank, which is the same stack with a layer of HfO₂, less this stack's.", "check_against_measurements": "This method missed its check: for six elements, differences between mean shifts were 0.32 V off, where 0.25 was allowed and predicting no change gives 0.44. That supports a large change's direction, and not its size. The other quantities are unchecked. No measured shift was compared for Ce. No measured shift was compared for Li.", "limits": "There is no silicon channel, gate metal or fixed charge, and the layer was put at the interface by hand. The potentials have no explicit long-range electrostatics. PET-MAD's energies favour large dipoles more than r²SCAN's do, so it probably exaggerates differences between layers. The slab's free faces can set its gap. The melt's height is fixed by an assumed volume for each oxide, which the added thickness mostly repeats.", "note": "This is one small glass. Its step scatters from glass to glass by 0.6 to 1.2 V, depending on the layer, so only the mean of many is a prediction. A state's shares are as the DFT code divides it among the atoms, and another division would give other shares.", "zero_of_the_shifts": "The blank only adds HfO₂ to HfO₂, which should shift nothing, yet its vacuum step lies 0.26 ± 0.05 V from that of the stack with no layer, for an unknown cause. So the zero of these shifts is unsure by about that much, and those from the blank were mostly more negative than the measured ones.", "threshold_shift_of_all_cells_V": {"mean": -0.729, "standard_error": 0.064, "cells": 121, "mean_from_the_stack_with_no_layer": -0.467}, "r2SCAN": {"vacuum_step_hafnia_less_silica_eV": -0.14, "slab_gap_eV": 1.253, "highest_filled_state_shares": {"Si": 0.04, "O": 0.92, "Hf": 0.0, "Ce": 0.02, "Li": 0.02}, "lowest_empty_state_shares": {"Si": 0.0, "O": 0.04, "Hf": 0.0, "Ce": 0.95, "Li": 0.0}, "threshold_shift_V": -1.554, "largest_force_left_eV_per_angstrom": 0.102, "dopants": {"Ce": {"effective_coordination_number": 4.78, "oxygen_bond_angstrom": 2.196, "share_of_its_oxygens_on_Si": 0.5, "share_of_its_oxygens_on_Hf": 0.5}, "Li": {"effective_coordination_number": 2.49, "oxygen_bond_angstrom": 1.95, "share_of_its_oxygens_on_Si": 0.45, "share_of_its_oxygens_on_Hf": 0.55}}, "Si_O_Si_bridges": 42, "oxygens_on_one_Si": 12, "O_O_bonds": 0}, "structure_from_the_learned_potentials": {"cell_angstrom": [10.5, 10.5, 28.0], "elements": "Si O O O O O Si O O O O O Si Si O Si O O O Si O O O Si O Si Si Si O O Si Si O Si Si Si O O O Si Si O Si O O Si O O O O O Si O Si O O O O Si O Si O Si O O O O O O O O O O O O O O O Hf Hf O O O O O Hf Hf Hf Hf O O O O O O O Hf O Hf Hf O Hf O Hf Hf O O O O O Hf O O O O O O Hf O O O Hf O O Hf Hf O Hf O O Hf O Hf Hf O Hf O O O O O O Hf Hf O O Ce Li O O Li O Li Ce Ce Li O O Ce O O O", "tags": "110111110011111110000100100001110110001000001000001010101010001011100111111222121221212111212211212222212221112112122112121111122212212211122211111111111111111111", "positions_angstrom": [[0.127, 2.276, 11.641], [0.83, 5.754, 12.144], [5.498, 1.942, 7.689], [3.212, 6.754, 12.795], [3.785, 7.768, 9.996], [3.414, 0.73, 12.269], [2.641, 6.76, 9.358], [2.953, 4.202, 12.828], [8.62, 5.064, 6.589], [3.021, 6.167, 7.895], [3.121, 2.355, 14.783], [6.14, 6.486, 10.858], [5.38, 7.885, 10.546], [6.725, 2.925, 12.391], [1.794, 10.436, 10.526], [5.411, 5.48, 15.587], [6.181, 8.583, 9.298], [2.45, 4.68, 5.686], [6.457, 4.384, 7.918], [3.416, 8.642, 6.15], [3.221, 0.674, 7.329], [8.087, 5.733, 9.227], [1.993, 8.897, 6.946], [6.089, 3.212, 6.867], [9.695, 5.572, 14.121], [8.752, 9.887, 7.211], [2.376, 6.126, 6.38], [6.188, 8.374, 7.701], [5.011, 3.895, 5.863], [3.776, 1.629, 9.795], [2.406, 5.493, 12.071], [2.665, 1.259, 10.933], [9.232, 0.253, 5.912], [7.426, 5.461, 10.717], [9.871, 5.233, 12.557], [0.744, 7.982, 7.473], [3.233, 3.182, 7.682], [9.786, 8.64, 7.384], [1.202, 7.562, 9.031], [7.53, 5.58, 7.705], [8.826, 3.444, 6.49], [0.48, 1.343, 7.529], [0.002, 1.269, 5.97], [3.533, 9.895, 5.12], [2.64, 5.573, 10.453], [3.462, 3.5, 6.082], [7.404, 2.807, 6.019], [4.726, 8.61, 7.083], [8.807, 0.345, 8.53], [3.287, 2.171, 5.176], [2.54, 5.872, 15.182], [3.953, 1.818, 8.231], [0.896, 7.238, 16.857], [2.821, 0.724, 5.723], [1.686, 2.525, 11.221], [9.991, 2.781, 5.563], [5.115, 2.761, 12.781], [9.069, 2.975, 8.032], [3.379, 7.002, 14.455], [6.768, 6.92, 7.283], [9.789, 1.638, 8.59], [0.836, 6.633, 6.542], [3.965, 3.336, 13.778], [7.237, 9.408, 7.037], [7.331, 1.488, 12.149], [10.016, 1.791, 10.169], [9.949, 3.598, 12.264], [3.229, 7.18, 5.469], [1.272, 0.677, 5.209], [8.676, 5.893, 11.681], [6.896, 3.981, 11.08], [5.276, 8.862, 11.808], [2.955, 3.69, 17.318], [8.935, 5.646, 19.256], [8.894, 1.996, 19.219], [10.099, 5.542, 22.831], [2.042, 5.548, 22.87], [7.61, 3.8, 21.062], [1.589, 2.459, 16.378], [0.894, 0.293, 22.451], [0.824, 2.293, 18.492], [10.136, 3.792, 20.874], [2.043, 9.042, 22.87], [3.77, 10.399, 16.874], [4.844, 5.554, 22.812], [0.012, 0.412, 18.677], [3.474, 9.047, 21.336], [10.185, 3.935, 18.67], [2.274, 5.684, 17.221], [1.288, 0.529, 16.927], [4.845, 2.054, 22.814], [1.028, 9.123, 18.564], [10.136, 7.294, 20.874], [4.885, 7.299, 20.854], [8.892, 7.257, 17.226], [5.753, 2.484, 17.755], [8.727, 5.55, 21.358], [3.266, 7.559, 17.327], [8.727, 2.05, 21.358], [0.894, 7.295, 22.453], [7.612, 7.302, 21.063], [6.135, 0.302, 22.446], [4.844, 9.052, 22.81], [1.977, 9.101, 16.605], [0.896, 3.794, 22.453], [2.356, 0.294, 21.052], [4.884, 3.797, 20.857], [0.296, 9.284, 15.246], [7.744, 9.227, 15.416], [3.455, 5.577, 19.208], [6.137, 3.801, 22.445], [7.84, 1.854, 15.622], [4.03, 9.054, 19.271], [7.284, 5.552, 22.875], [3.701, 2.013, 19.264], [2.359, 3.797, 21.055], [10.099, 9.05, 22.83], [7.841, 9.05, 17.406], [4.688, 5.49, 17.031], [2.046, 2.043, 22.87], [9.107, 0.256, 17.223], [6.137, 7.302, 22.442], [6.062, 5.316, 19.068], [0.906, 5.583, 18.837], [4.681, 7.166, 18.704], [7.49, 5.786, 17.834], [8.404, 3.853, 17.469], [3.476, 2.047, 21.338], [7.287, 2.053, 22.88], [7.608, 0.304, 21.064], [4.547, 3.831, 18.642], [7.284, 9.053, 22.876], [3.475, 5.549, 21.338], [4.637, 0.346, 18.585], [2.356, 7.297, 21.051], [8.726, 9.053, 21.356], [8.989, 9.02, 19.191], [0.968, 8.529, 12.161], [10.492, 2.162, 15.084], [4.883, 0.3, 20.857], [10.104, 2.044, 22.826], [10.135, 0.29, 20.871], [10.37, 7.378, 18.678], [7.624, 1.824, 17.602], [0.481, 4.206, 16.696], [6.411, 7.652, 17.818], [8.892, 3.762, 15.124], [4.3, 1.051, 15.527], [2.953, 8.561, 14.628], [10.451, 0.954, 12.545], [6.594, 8.067, 14.489], [6.583, 0.042, 18.09], [6.767, 10.292, 12.032], [2.914, 9.18, 12.267], [10.045, 9.664, 11.169], [10.165, 7.238, 15.422], [7.488, 3.754, 13.584], [7.009, 5.48, 15.834], [9.375, 0.156, 14.717], [4.874, 4.266, 14.736], [5.011, 6.877, 14.774], [8.633, 9.4, 12.459]]}, "structure_after_r2SCAN": {"cell_angstrom": [10.5, 10.5, 28.0], "elements": "Si O O O O O Si O O O O O Si Si O Si O O O Si O O O Si O Si Si Si O O Si Si O Si Si Si O O O Si Si O Si O O Si O O O O O Si O Si O O O O Si O Si O Si O O O O O O O O O O O O O O O Hf Hf O O O O O Hf Hf Hf Hf O O O O O O O Hf O Hf Hf O Hf O Hf Hf O O O O O Hf O O O O O O Hf O O O Hf O O Hf Hf O Hf O O Hf O Hf Hf O Hf O O O O O O Hf Hf O O Ce Li O O Li O Li Ce Ce Li O O Ce O O O", "tags": "110111110011111110000100100001110110001000001000001010101010001011100111111222121221212111212211212222212221112112122112121111122212212211122211111111111111111111", "positions_angstrom": [[0.11, 2.323, 11.623], [0.877, 5.823, 12.057], [5.498, 1.942, 7.689], [3.247, 6.814, 12.666], [3.764, 7.783, 9.942], [3.32, 0.689, 12.282], [2.63, 6.757, 9.336], [3.009, 4.231, 12.75], [8.62, 5.064, 6.589], [3.021, 6.167, 7.895], [3.169, 2.373, 14.643], [6.138, 6.567, 10.856], [5.342, 7.94, 10.528], [6.722, 2.896, 12.157], [1.75, 10.477, 10.446], [5.523, 5.534, 15.372], [6.167, 8.618, 9.287], [2.45, 4.68, 5.686], [6.457, 4.384, 7.918], [3.416, 8.642, 6.15], [3.221, 0.674, 7.329], [8.098, 5.796, 9.202], [1.993, 8.897, 6.946], [6.089, 3.212, 6.867], [9.712, 5.68, 14.017], [8.752, 9.887, 7.211], [2.376, 6.126, 6.38], [6.188, 8.374, 7.701], [5.011, 3.895, 5.863], [3.769, 1.628, 9.798], [2.448, 5.514, 12.013], [2.639, 1.262, 10.923], [9.232, 0.253, 5.912], [7.415, 5.538, 10.679], [9.91, 5.326, 12.467], [0.744, 7.982, 7.473], [3.233, 3.182, 7.682], [9.786, 8.64, 7.384], [1.195, 7.554, 9.026], [7.53, 5.58, 7.705], [8.826, 3.444, 6.49], [0.48, 1.343, 7.529], [0.002, 1.269, 5.97], [3.533, 9.895, 5.12], [2.672, 5.55, 10.394], [3.462, 3.5, 6.082], [7.404, 2.807, 6.019], [4.726, 8.61, 7.083], [8.807, 0.345, 8.53], [3.287, 2.171, 5.176], [2.636, 6.005, 15.048], [3.953, 1.818, 8.231], [0.923, 7.284, 16.747], [2.821, 0.724, 5.723], [1.676, 2.533, 11.235], [9.991, 2.781, 5.563], [5.127, 2.715, 12.621], [9.069, 2.975, 8.032], [3.503, 7.109, 14.316], [6.768, 6.92, 7.283], [9.789, 1.638, 8.59], [0.836, 6.633, 6.542], [4.041, 3.339, 13.66], [7.237, 9.408, 7.037], [7.288, 1.501, 11.694], [10.024, 1.837, 10.148], [9.977, 3.688, 12.192], [3.229, 7.18, 5.469], [1.272, 0.677, 5.209], [8.676, 5.956, 11.626], [6.848, 4.065, 10.952], [5.16, 8.944, 11.749], [3.035, 3.797, 17.128], [8.945, 5.71, 19.058], [8.941, 2.091, 19.032], [10.106, 5.641, 22.639], [2.049, 5.646, 22.678], [7.617, 3.898, 20.87], [1.668, 2.541, 16.243], [0.901, 0.391, 22.259], [0.882, 2.33, 18.288], [10.143, 3.89, 20.682], [2.05, 9.14, 22.678], [3.664, 10.536, 16.698], [4.85, 5.652, 22.62], [0.032, 0.483, 18.546], [3.481, 9.145, 21.144], [10.221, 4.01, 18.493], [2.298, 5.754, 17.089], [1.12, 0.568, 16.549], [4.852, 2.152, 22.622], [1.055, 9.221, 18.391], [10.143, 7.392, 20.682], [4.892, 7.397, 20.662], [8.911, 7.297, 17.075], [5.846, 2.615, 17.656], [8.734, 5.648, 21.166], [3.337, 7.618, 17.122], [8.733, 2.148, 21.166], [0.901, 7.393, 22.261], [7.619, 7.4, 20.871], [6.142, 0.4, 22.254], [4.851, 9.15, 22.618], [1.989, 9.132, 16.478], [0.902, 3.892, 22.261], [2.363, 0.392, 20.86], [4.891, 3.896, 20.665], [0.454, 9.152, 15.024], [7.959, 9.281, 15.276], [3.49, 5.681, 18.988], [6.143, 3.899, 22.253], [7.992, 1.88, 15.486], [4.058, 9.161, 19.064], [7.291, 5.65, 22.683], [3.721, 2.113, 19.066], [2.365, 3.896, 20.863], [10.106, 9.149, 22.638], [7.853, 9.098, 17.246], [4.896, 5.536, 16.854], [2.053, 2.142, 22.678], [9.121, 0.307, 17.13], [6.143, 7.4, 22.25], [6.108, 5.461, 18.966], [0.932, 5.646, 18.719], [4.734, 7.27, 18.531], [7.482, 5.838, 17.639], [8.448, 3.927, 17.267], [3.482, 2.145, 21.146], [7.294, 2.152, 22.688], [7.615, 0.402, 20.872], [4.609, 3.932, 18.483], [7.291, 9.151, 22.684], [3.481, 5.647, 21.146], [4.642, 0.453, 18.373], [2.362, 7.395, 20.859], [8.733, 9.151, 21.164], [9.01, 9.092, 19.014], [0.764, 8.616, 12.072], [10.606, 2.349, 14.894], [4.89, 0.398, 20.665], [10.111, 2.142, 22.634], [10.141, 0.389, 20.679], [10.368, 7.424, 18.527], [7.654, 1.891, 17.446], [0.569, 4.293, 16.563], [6.429, 7.72, 17.587], [8.902, 3.827, 14.955], [3.886, 0.638, 14.927], [3.105, 8.683, 14.444], [10.329, 1.007, 12.516], [6.998, 8.007, 14.257], [6.574, 0.118, 17.852], [6.598, 10.354, 11.925], [2.75, 9.138, 12.098], [9.794, 9.782, 11.135], [10.213, 7.27, 15.263], [7.521, 3.623, 13.387], [7.132, 5.565, 15.566], [9.677, 0.263, 14.85], [4.975, 4.296, 14.558], [5.132, 6.931, 14.563], [8.322, 9.314, 12.22]]}, "run_times": ["melt and quench of 2 cells with the learned potential PET-MAD, 64 runs (162 atoms): 2,129 to 5,358 s each on 4 vCPUs (AMD EPYC, Intel Xeon).", "r²SCAN relaxation, 128 runs (162 atoms): 332 to 5,263 s each on 16 vCPUs (AMD EPYC, Intel Xeon).", "HSE06 single point, 4 runs (162 atoms): 456 to 1,578 s each on 16 vCPUs (AMD EPYC, Intel Xeon)."]}